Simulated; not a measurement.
{"material": "amorphous In₆₈Sn₂₁Zn₁₁ oxide", "family": "amorphous oxide semiconductors", "design": {"base": "In", "second": "Zn", "second_percent": 11, "third": "Sn", "third_percent": 21, "fourth": null, "fourth_percent": 0}, "nominal_atomic_percent": {"In": 26.67, "O": 60.78, "Sn": 8.24, "Zn": 4.31}, "method": "One cell of this glass, which learned potentials quenched from the melt and DFT then relaxed. One cell's values scatter about the glass's. Springs kept the hot anions from pairing. So fast a quench leaves more disorder than a real glass has, and the composition may really crystallise or unmix. VASP then calculated the cells in r²SCAN+rVV10 at one k-point, without spin. A cell counts as relaxed if no force is over 0.15 eV/Å. A learned potential proposes how the ions follow a strain or a field, and directions in which it slides are pinned. That can leave one cell's modulus a fifth too high. The moduli are Voigt's averages, an upper bound. Neighbours are counted within 1.32 times the cation's usual distance to its three nearest anions, and their means are over the cations. The mean bond length averages each kind of bond's median. The formation energy is from the elements' crystals and molecules, whose runs had their own cutoff and k-meshes, with no correction. The electrons' responses are plain r²SCAN's. The spectrum is of independent electrons on a finer mesh, with the empty bands raised by HSE06's shift. Tauc's line is fitted where α is 30,000 to 200,000 per cm, and no gap is given where it ends well below the cells' lowest transitions. The index is at 633 nm, from ε∞ in a finite field, with that spectrum's dispersion.", "check_against_measurements": {"summary": "Against measurements on dense films and bulk glasses of oxides and oxynitrides, this method's mean error, and its root-mean-square error in a change, were: density 1% low and 5% (45 cases); Young's modulus 18% low and 21% (29 cases); index 1% high and 3% (34 cases); dielectric constant κ 3% low and 37% (76 cases); Tauc gap 13% low and 23% (31 cases, and 1 with no value). Over amorphous materials of all sorts, they were 1% high and 2% for 50 bond lengths, and 1% high and 13% for 53 coordination numbers. No formation energy or thermal conductivity was compared.", "properties": {"density": {"bar": "met", "least_change_taken_as_resolved": "12%"}, "Young's modulus": {"bar": "missed, with an error in a change of 21% (23% among films), against a bar of 11% and 64% for predicting no change", "least_change_taken_as_resolved": "26%"}, "refractive index": {"bar": "missed, with an error in a change of 4.1% among films, against a bar of 3.5% and 19% for predicting no change", "least_change_taken_as_resolved": "7%"}, "dielectric constant κ": {"bar": "missed, with an error in a change of 37% (45% among films), against a bar of 15% and 90% for predicting no change", "least_change_taken_as_resolved": "57%"}, "mean bond length": {"bar": "missed, with an error in a change of 2.7% among films, against a bar of 2% and 22% for predicting no change", "least_change_taken_as_resolved": "4%"}, "mean coordination number": {"bar": "missed, with an error in a change of 13% (15% among films), against a bar of 10% and 69% for predicting no change", "least_change_taken_as_resolved": "17%"}}}, "atoms_in_the_cell": {"In": 26, "O": 59, "Sn": 8, "Zn": 4}, "density_g_per_cm3": 6.594, "youngs_modulus_gpa": 94.563, "mean_coordination": 5.316, "mean_bond_length_angstrom": 2.109, "formation_energy_ev_per_atom": -1.728, "bulk_modulus_gpa": 109.359, "shear_modulus_gpa": 34.871, "failures": [], "structure_from_the_learned_potential": {"cubic_cell_side_angstrom": 10.917, "positions_angstrom": {"In": [[8.335, 1.398, 2.877], [10.247, 4.541, 1.748], [4.257, 8.215, 5.851], [6.258, 1.046, 10.418], [4.478, 5.505, 0.91], [6.328, 8.966, 8.688], [5.583, 6.043, 4.08], [2.156, 2.813, 1.994], [2.804, 5.349, 6.849], [2.453, 0.518, 5.077], [3.738, 1.944, 7.959], [2.149, 0.35, 0.074], [1.877, 6.01, 3.289], [6.115, 8.658, 0.83], [7.659, 3.662, 5.659], [9.325, 10.044, 0.21], [9.972, 4.379, 8.087], [3.367, 8.795, 2.519], [8.918, 7.492, 2.324], [0.533, 3.328, 5.141], [0.521, 0.61, 8.059], [9.42, 6.361, 5.124], [1.139, 8.71, 5.738], [7.149, 3.911, 1.776], [9.479, 8.261, 8.034], [7.92, 5.979, 10.109]], "O": [[4.112, 3.916, 7.433], [2.288, 1.204, 9.097], [7.648, 8.187, 10.323], [5.973, 6.364, 8.992], [7.984, 10.891, 4.449], [1.976, 6.883, 9.652], [0.062, 0.511, 10.348], [1.302, 1.781, 6.271], [9.7, 10.351, 7.307], [2.457, 7.38, 6.857], [6.631, 10.892, 7.862], [3.108, 1.817, 3.601], [0.241, 5.849, 0.315], [9.16, 4.06, 9.957], [4.175, 0.782, 6.349], [6.471, 1.707, 1.535], [5.147, 10.03, 2.554], [4.417, 7.554, 0.977], [3.665, 1.666, 0.958], [10.457, 8.722, 9.799], [10.568, 7.495, 6.359], [9.852, 0.432, 1.903], [9.18, 6.25, 8.473], [10.015, 2.157, 8.35], [3.702, 7.087, 3.859], [5.832, 9.491, 5.297], [5.897, 1.489, 4.189], [4.415, 8.838, 7.89], [10.4, 8.69, 1.496], [1.602, 9.805, 7.483], [8.324, 0.79, 10.115], [7.549, 8.13, 7.22], [8.081, 3.328, 3.633], [5.372, 4.617, 2.618], [1.759, 7.612, 1.997], [0.814, 3.187, 0.222], [2.26, 9.265, 10.449], [9.797, 4.31, 5.974], [9.008, 2.877, 1.294], [8.434, 5.732, 1.336], [5.404, 2.372, 9.162], [6.593, 7.486, 2.893], [6.303, 4.601, 10.868], [7.452, 5.713, 5.128], [4.955, 6.259, 6.102], [8.81, 8.337, 4.284], [3.665, 4.625, 10.094], [7.071, 4.388, 7.581], [1.211, 4.54, 8.228], [0.349, 10.324, 4.632], [1.865, 4.92, 5.067], [0.434, 3.256, 3.088], [5.477, 10.089, 10.367], [7.665, 1.784, 6.38], [10.491, 6.082, 3.303], [2.569, 4.834, 1.679], [2.084, 10.49, 2.044], [2.89, 9.421, 4.732], [7.793, 9.502, 1.804]], "Sn": [[6.163, 0.515, 5.943], [0.839, 7.831, 0.209], [2.64, 8.51, 8.639], [5.49, 4.386, 8.912], [4.78, 1.14, 2.609], [7.001, 9.288, 3.7], [1.673, 4.849, 10.169], [9.867, 2.232, 10.468]], "Zn": [[6.786, 6.336, 7.09], [0.273, 10.221, 2.676], [9.461, 10.077, 5.382], [8.409, 0.879, 7.957]]}}, "structure_relaxed_by_dft": {"cubic_cell_side_angstrom": 10.899, "positions_angstrom": {"In": [[8.346, 1.392, 2.864], [10.222, 4.534, 1.747], [4.244, 8.203, 5.839], [6.224, 1.038, 10.406], [4.468, 5.495, 0.908], [6.314, 8.938, 8.667], [5.562, 6.018, 4.079], [2.144, 2.796, 1.982], [2.806, 5.338, 6.832], [2.445, 0.522, 5.068], [3.73, 1.948, 7.942], [2.153, 0.351, 0.068], [1.868, 5.993, 3.285], [6.113, 8.637, 0.832], [7.64, 3.651, 5.645], [9.302, 10.011, 0.196], [9.948, 4.361, 8.072], [3.365, 8.783, 2.514], [8.918, 7.478, 2.33], [0.521, 3.318, 5.129], [0.517, 0.607, 8.047], [9.393, 6.354, 5.134], [1.137, 8.696, 5.711], [7.136, 3.899, 1.771], [9.462, 8.251, 8.019], [7.92, 5.97, 10.094]], "O": [[4.12, 3.909, 7.406], [2.287, 1.2, 9.081], [7.675, 8.203, 10.301], [5.974, 6.381, 8.989], [7.953, 10.887, 4.437], [1.994, 6.857, 9.641], [0.06, 0.495, 10.324], [1.294, 1.779, 6.266], [9.678, 10.334, 7.304], [2.439, 7.366, 6.841], [6.598, 10.872, 7.861], [3.098, 1.84, 3.604], [0.24, 5.835, 0.317], [9.159, 4.063, 9.959], [4.158, 0.766, 6.343], [6.468, 1.703, 1.545], [5.139, 10.028, 2.562], [4.408, 7.545, 0.971], [3.675, 1.671, 0.95], [10.466, 8.698, 9.77], [10.555, 7.487, 6.349], [9.845, 0.43, 1.882], [9.172, 6.242, 8.453], [9.997, 2.157, 8.338], [3.69, 7.064, 3.852], [5.813, 9.481, 5.286], [5.861, 1.54, 4.215], [4.403, 8.814, 7.88], [10.388, 8.676, 1.493], [1.596, 9.789, 7.461], [8.297, 0.789, 10.108], [7.543, 8.13, 7.184], [8.086, 3.32, 3.625], [5.356, 4.594, 2.615], [1.765, 7.592, 1.991], [0.826, 3.16, 0.21], [2.265, 9.248, 10.432], [9.77, 4.304, 5.96], [8.992, 2.868, 1.29], [8.413, 5.728, 1.339], [5.394, 2.372, 9.146], [6.573, 7.468, 2.889], [6.296, 4.593, 10.849], [7.43, 5.698, 5.107], [4.945, 6.246, 6.102], [8.791, 8.328, 4.288], [3.667, 4.614, 10.064], [7.077, 4.378, 7.581], [1.208, 4.525, 8.209], [0.34, 10.323, 4.622], [1.86, 4.902, 5.057], [0.423, 3.245, 3.078], [5.457, 10.056, 10.355], [7.654, 1.782, 6.38], [10.471, 6.073, 3.312], [2.562, 4.818, 1.669], [2.095, 10.486, 2.038], [2.883, 9.408, 4.705], [7.783, 9.492, 1.806]], "Sn": [[6.148, 0.519, 5.94], [0.846, 7.813, 0.209], [2.625, 8.491, 8.62], [5.488, 4.388, 8.895], [4.775, 1.157, 2.62], [6.988, 9.269, 3.698], [1.674, 4.831, 10.149], [9.848, 2.218, 10.455]], "Zn": [[6.777, 6.332, 7.066], [0.283, 10.21, 2.669], [9.436, 10.071, 5.38], [8.383, 0.876, 7.96]]}}, "run_times": ["melt and quench on the learned potential PET-MAD-S 1.6 (with VASP's single points, to correct its pressure), 6 runs (97 to 99 atoms): 3,583 to 6,201 s each on 16 vCPUs (AMD EPYC, Intel Xeon).", "r²SCAN+rVV10 relaxation in VASP, 6 runs (97 to 99 atoms): 734 to 3,313 s each on 16 vCPUs (AMD EPYC, Intel Xeon).", "r²SCAN response to a field in VASP, 4 runs (97 to 99 atoms): 2,411 to 3,511 s each on 16 vCPUs (AMD EPYC).", "r²SCAN+rVV10 force constants in VASP, 4 runs (97 to 99 atoms): 1,534 to 2,074 s each on 16 vCPUs (AMD EPYC).", "r²SCAN+rVV10 elastic constants in VASP, 6 runs (97 to 99 atoms): 2,347 to 4,231 s each on 16 vCPUs (AMD EPYC).", "HSE06 levels in VASP, 4 runs (97 to 99 atoms): 265 to 408 s each on 16 vCPUs (AMD EPYC).", "r²SCAN optical spectrum in VASP, 4 runs (97 to 99 atoms): 1,365 to 2,570 s each on 16 vCPUs (AMD EPYC)."]}